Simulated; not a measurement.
{"formula": "Pd8Al21", "space_group": "I4_1/a", "property": "surface energy and work function", "of": {"face": "(1 0 0)", "termination": "half a plane of Al, with Al at 0.11 Å and Al at 0.70 Å beneath it as cut"}, "method": {"name": "r²SCAN on a slab", "program": "dft", "known_error": "In our r²SCAN tests, work functions were 0.2 eV too low on average and up to 0.7 (37 faces of 16 crystals), and five elements' mean surface energies within 21% of measurement; compounds' are untested."}, "notes": ["The surface stress is rough: in our test on one face of a metal, it went from 0.8 to 1.9 N/m with the mesh and the thickness.", "The cut leaves half of one plane on each side, and a face that ends in a whole plane can have very different values.", "The cut breaks 34.6 Al–Al (2.67 to 3.22 Å) and 20.2 Pd–Al (2.56 to 2.73 Å) bonds per nm², for the two new faces together.", "The slab is bare and stoichiometric. A learned potential (PET-OMat) chose its cut and starting positions, from which r²SCAN relaxed it. A reconstruction may have been missed, and no other thickness was tried."], "structure": {"origin_choice": 2, "cell": {"a": 12.979, "c": 10.684}, "sites": [["Pd", "16f", 0.0933, 0.1195, 0.9694], ["Pd", "16f", 0.0999, 0.4635, 0.6688], ["Al", "4a", 0, 0.25, 0.125], ["Al", "16f", 0.0088, 0.4679, 0.145], ["Al", "16f", 0.054, 0.1608, 0.7249], ["Al", "16f", 0.0711, 0.1565, 0.3524], ["Al", "16f", 0.0865, 0.498, 0.4267], ["Al", "16f", 0.2105, 0.032, 0.1493]], "relaxed_in": "r²SCAN", "starting_structure": "a calculated one from the Materials Project", "slab": {"atoms": 116, "thickness_A": 13.0, "surface_cell": {"a": 10.68, "b": 12.98, "gamma": 90.0}}}, "values": {"surface_energy_J_per_m2": 1.34, "work_function_eV": 4.24, "tensile_surface_stress_averaged_over_directions_N_per_m": 1.2, "outer_atoms_move_out_from_slab_middle_A": {"Al": -0.42}}, "ground_state": {"method": "r²SCAN", "program": "dft", "energy_above_hull_meV_per_atom": 0, "magnetic_order": "none"}, "notes_on_the_results": {"notes": ["Another cut of this face gives 1.27 J/m², as the mean of its two sides.", "Another cut of this face gives 1.31 J/m², as the mean of its two sides."]}, "run_times": {"this_property": ["The learned potential PET-OMat, first guess at the structure, which DFT may not use (58 atoms): 13 s on 4 vCPUs (Intel Xeon).", "The learned potential PET-OMat, screening and relaxations of candidate slabs, 8 runs: from 7 s (at most 112 atoms) to 13 min (at most 200 atoms, 12 faces) on 16 vCPUs, summing to 19 min.", "r²SCAN relaxation in a fixed cell, 7 runs (116 atoms, cell with vacuum): from 2.2 min (16 k-points, 5 steps) to 4.0 min (16 k-points, 6 steps) on 16 vCPUs (AMD EPYC), summing to 21 min.", "r²SCAN single point, 10 runs: from 1.9 min (58 atoms, 288 k-points) to 4.9 min (116 atoms, 36 k-points, cell with vacuum) on 16 vCPUs (AMD EPYC), summing to 32 min.", "Together these used 19 vCPU-hours.", "These runs were for 7 cuts of its faces together."]}}